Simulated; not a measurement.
{"fragment": "IrCl3", "formula": "IrCl3", "covered_by": "Ir*, 30 in the cell, or 19.1 a nm²", "face": "IrSi(011)", "about": "Part of a network of reactions for the thermal atomic layer deposition of IrSi on itself. The slab was cut from the crystal at rev-vdW-DF2's lattice (a = 5.556, b = 3.295, c = 6.265 Å), and is 7.4 Å thick, with its lowest 50% of atoms held and Si outermost. In rev-vdW-DF2 it had the lowest surface energy, by only 1 to 3%, of 38 endings of 9 low-index faces that aren't polar, each in its smallest cell, at chemical potentials midway between those of the film's equilibria with its two neighbouring solids. In rev-vdW-DF2's tests of this slab with Cl, CO and an adatom, a finer k-mesh than the energies' moved an energy of adsorption by up to 0.03 eV (1.6%), and more held layers by 0.07 eV (4.1%), where the percentages are of those energies' mean size.", "method": "Plane-wave PAW DFT in our DFT code. rev-vdW-DF2 made the structures and vibrations, from starts that learned potentials proposed, and r²SCAN+rVV10, optB88-vdW and RPBE are single points on those structures. optB88-vdW is close kin to rev-vdW-DF2, so their agreement shows little. RPBE has no dispersion, so it binds large fragments too weakly, to the slab and to each other. A star marks what is adsorbed. Energies are electronic, with no zero-point energy unless they say so. PET-MAD ran with D3 dispersion. The slab is Ir48Si48, with its lowest 48 atoms held, in a cell of 1.57 nm² by 25 Å, with a dipole correction. Its k-mesh is 2×2 shifted for structures and 2×2 shifted for energies, which are extrapolated from a Gaussian smearing of 0.2 eV. Each energy had a search for lower electronic states. rev-vdW-DF2's also tested for a magnet, and the other methods have spin only where it found one. In a bond or a structure the slab's atoms are marked (s) and the layer's (l), and z is from the slab's highest atom under the layer alone. Atoms count as bonded within 1.22 times the sum of their covalent radii plus 0.1 Å, and hollows of different stacking aren't told apart. Wavenumbers are with the slab held still, so by the reduced mass the stretch of a bond to one of its atoms is too low, by up to about half where that atom is much the lighter. The layer is held still too, so the stretch of a heavy atom's bond to one of its light atoms can be several times too low. The layer serves as the surface. Its atoms stay near their places in the lowest arrangement found in which all touch the slab, and none of the slab's moves by over about 1.8 Å. Each energy is taken against that layer alone. Whatever the equation names is added to the whole layer. Whether such a layer would form, or last at a process's temperature, isn't tested here.", "the_layer_alone_in_rev-vdW-DF2": {"copies_by_their_bonds": {"Ir to 1 Si": 10, "Ir to 1 Ir and 2 Si": 6, "no bond to the slab": 4, "Ir to 1 Ir": 2, "Ir to 1 Ir and 1 Si": 2, "Ir to 2 Ir and 1 Si": 2, "Ir to 4 Ir and 2 Si": 2, "Ir to 4 Ir and 3 Si": 2}, "contacts_of_bonding_length_between_copies": {"Ir–Ir": 92}}, "known_errors": ["Against 9 binding energies of H, O and small molecules on Ru, Rh and Ir, derived from measurements, the mean absolute error was 0.33 eV (29% of the mean size) in rev-vdW-DF2, 0.49 (43%) in r²SCAN+rVV10, 0.33 (29%) in optB88-vdW and 0.29 (25%) in RPBE. In rev-vdW-DF2, all of them were too strong. RPBE's error is mostly that of NH₃ and two alkanes, which it binds too weakly or not at all. In rev-vdW-DF2, 7 differences between them of over 0.2 eV (0.61 on average) were 25% off, and 100% had the right sign. So rev-vdW-DF2 missed our pass mark (0.2 eV and 25%, with differences under 50% off and 85% right in sign). Trends between faces are barely tested. No measured case had a halogen, a precursor or a large ligand, or was on Mo or a compound.", "In all 26 whole reactions that were checked against tabulated enthalpies (of metal halides, carbonyls and RuO₄), all four methods put the way from the gaseous precursor to the film too far uphill, by a mean 1.6 to 1.9 eV a molecule (47% to 57% of the mean size). Their spread doesn't show this error, and how it's shared among the steps is unknown.", "That check is of clean faces. Among spectators only two values were checked, water's binding among O on Ru and CO's barrier to burning among O on Rh (with 0.44 of a layer, against the measured 0.5), and the mean absolute error was 0.18 eV (20% of the mean size) in rev-vdW-DF2, 0.33 (37%) in r²SCAN+rVV10, 0.18 (21%) in optB88-vdW and 0.27 (30%) in RPBE. These are too few for a pass.", "A lower arrangement may exist. A fragment that is no step's reactant has seldom had such a start.", "Of 161 random states and tops on covered faces, a search twice as long from another seed found one lower by over 0.1 eV for 29 (18%), by 1.12 eV at most, and only a higher one for 25. It found one for 1 of the 2 that had none.", "In 14 random cases with no spin in the narrower cells, VASP's r²SCAN+rVV10 gave the saddles' heights over their two ends within 0.008 eV of this program's on average (1.0% of their mean size), and 0.04 eV at worst."], "search": "The learned potential PET-MAD relaxed 112 starts, and then 64 changes to the lowest. The starts brought the free molecule down onto the layer, and as that could bond its centre to the surface, 48 more were docked. Another learned potential relaxed the lowest again, with more starts. DFT relaxed 4 of the proposed structures.", "reaction": "IrCl3(g) → IrCl3*", "its_energy_eV": {"covered": {"rev-vdW-DF2": -6.12, "r²SCAN+rVV10": -6.39, "optB88-vdW": -5.99, "RPBE": -4.6, "range": "1.79 eV, 31% of their mean size (0.40 eV without RPBE)", "signs": "agree"}}, "in_rev-vdW-DF2": {"bonded": "Ir to 6 Ir; Cl to 1 Ir (×3)", "bonds_to_the_slab_Å": {"Ir1–Ir(l)": [2.59, 2.65, 2.65, 2.73, 2.88, 2.92], "Cl2–Ir(l)": [2.35], "Cl3–Ir(l)": [2.33], "Cl4–Ir(l)": [2.38]}, "own_bonds_Å": {"Ir1–Cl2": 2.52, "Ir1–Cl3": 2.48, "Ir1–Cl4": 2.48}, "bader_charge_e": -0.7, "bader_charges_e": {"Ir1": 0.33, "Cl2": -0.35, "Cl3": -0.33, "Cl4": -0.35}, "work_function_eV": {"the_layer_alone": 5.57, "with_it": 5.58}, "wavenumbers_cm-1": "57 76 82 90 105 135 151 158 184 265 266 273", "structure_Å": "Ir1 0.00 0.00 3.40; Cl2 1.68 -1.26 4.80; Cl3 -1.85 -1.15 4.59; Cl4 -0.02 2.07 4.76; Ir(l) -0.57 2.51 2.49; Ir(l) 0.35 -1.09 1.08; Ir(l) 2.51 -1.15 2.61; Ir(l) -1.84 0.40 1.53; Ir(l) -1.67 -2.24 2.54; Ir(l) 1.78 1.38 1.99"}, "notes": ["So that value says nothing of the layer's effect, and isn't given."], "doubts": ["Some of these results are doubtful; see the notes after them."], "notes_on_the_results": {"doubts": ["IrCl3* moves an atom of the slab or the layer by 0.97 Å, so it doesn't simply lie on the face as that was cut.", "In rev-vdW-DF2 2 of 4 starts of IrCl3* didn't stay as they were. The lowest of those became IrCl2* + Cl*, 0.17 eV below the given state, which may be short-lived.", "On PET-MAD 27 of 112 starts of IrCl3* broke up, so it may split as it lands. Its state is only the lowest that stayed whole."]}, "run_times": ["a search for a fragment's layers with the learned potential PET-MAD (132 atoms): 4,849 s on 16 vCPUs (AMD EPYC).", "anneals by molecular dynamics, and relaxations with a learned potential, and not DFT (126 atoms): 136 s on one shared H100.", "relaxations with a learned potential, and not DFT, 2 runs (126 to 130 atoms): 2 to 27 s each on one shared H100.", "rev-vdW-DF2 relaxation of a slab in our DFT code, 9 runs (126 to 130 atoms): 239 to 1,229 s each on 16 vCPUs (AMD EPYC, Intel Xeon).", "rev-vdW-DF2 single point on a slab in our DFT code, with a search for lower electronic states, 3 runs (126 to 130 atoms): 58 to 546 s each on 16 vCPUs (AMD EPYC, Intel Xeon).", "a search for a fragment's poses with the learned potential PET-MAD (130 atoms): 1,198 s on 16 vCPUs (AMD EPYC).", "r²SCAN+rVV10 single point on a slab in our DFT code, with a search for lower electronic states, 2 runs (126 to 130 atoms): 339 to 680 s each on 16 vCPUs (AMD EPYC, Intel Xeon).", "optB88-vdW single point on a slab in our DFT code, with a search for lower electronic states, 2 runs (126 to 130 atoms): 46 to 82 s each on 16 vCPUs (AMD EPYC).", "RPBE single point on a slab in our DFT code, with a search for lower electronic states, 2 runs (126 to 130 atoms): 60 to 68 s each on 16 vCPUs (AMD EPYC).", "rev-vdW-DF2 force constants of an adsorbate by finite differences in our DFT code (130 atoms): 1,812 s on 16 vCPUs (Intel Xeon)."]}